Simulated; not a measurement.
{"title": "H• breaking the Ge–Ge back bond of (*Ge)(*Si)(*SiF)GeF, on Si₀.₅Ge₀.₅(100)-(2×1), with one F on each dimer atom, at site 5", "sort": "a radical's attack on a back bond", "process": "chemical etching, by neutral molecules or atoms in a vacuum, with no ions, light or solvent", "equation": "(*Ge)(*Si)(*SiF)GeF + H(g) → (*Si)(*SiF)GeHF + *Ge•", "notation": "A star marks an atom that is bound to the rest of the solid, a dot a dangling bond, and (g) one molecule or atom in the gas.", "surface": "Si₀.₅Ge₀.₅(100)-(2×1), with one F on each dimer atom. It was made from the H-ended face, with F in place of each H.", "molecules": ["H, hydrogen atom"], "series": [{"series": "A radical breaks one of a surface atom's bonds (the surface: Si₀.₅Ge₀.₅(100)-(2×1), with one F on each dimer atom; the site: 5; the bond: to *Ge (a back bond); the atom's end groups: F; the atom's bonds to the solid: 3; the atom that the radical attacks: the reacting one)", "what_changes": "the etchant", "here": "H"}, {"series": "A radical breaks one of a surface atom's bonds (the etchant: H; the surface: Si₀.₅Ge₀.₅(100)-(2×1), with one F on each dimer atom; the site: 5; the atom's end groups: F; the atom's bonds to the solid: 3; the atom that the radical attacks: the reacting one; the kind of bond: one to the solid)", "what_changes": "the bond", "here": "to *Ge (a back bond)"}, {"series": "A radical breaks one of a surface atom's bonds (the etchant: H; the atom's end groups: F; the atom's bonds to the solid: 3; the atom that the radical attacks: the reacting one; the kind of bond: one to the solid)", "what_changes": "the surface and its site, and where an atom has unlike bonds the one that breaks", "here": "Si₀.₅Ge₀.₅(100)-(2×1), with one F on each dimer atom; site 5; (*Ge)(*Si)(*SiF)GeF; bond to *Ge (a back bond)"}, {"series": "A radical breaks one of a surface atom's bonds (the etchant: H; the surface: Si₀.₅Ge₀.₅(100)-(2×1), with one F on each dimer atom; the site: 5; the atom's end groups at first: F; the atom that the radical attacks: the reacting one; the kind of bond: one to the solid; the earlier steps' gas: F₂)", "what_changes": "the number of earlier steps on that atom, and where an atom has unlike bonds the one that breaks", "here": "0, (*Ge)(*Si)(*SiF)GeF, bond to *Ge (a back bond)"}, {"series": "A radical breaks one of a surface atom's bonds (the etchant: H; the surface: Si₀.₅Ge₀.₅(100)-(2×1), with one X on each dimer atom; the site: atom 54, (*Ge)(*Si)(*SiX)GeX; the bond: to *Ge (a back bond); the atom's end groups: X; the atom's bonds to the solid: 3; the atom that the radical attacks: the reacting one)", "what_changes": "the halogen X", "here": "F"}], "method": {"slab": "The slab was cut from the bulk crystal, with 7 atomic layers and an H-capped back. The lowest 2 layers and their H are held. For this record DFT relaxed all but the 32 held atoms of the slab's 80 (Ge₂₈Si₂₈H₁₆F₈), in a periodic cell of 11.07 by 11.07 Å at 90° (1.22 nm²) that is 25 Å high. The cell's sides and the held atoms' places were set beforehand, with our DFT code, another plane-wave PAW code.", "dft": "Plane-wave PAW DFT in VASP 6.6.1, with a cutoff of 500 eV, a 2×2 mesh of k-points shifted from Γ by 0.5 and 0.5 of a step, Gaussian smearing of 0.01 eV and a dipole correction. Each gas is one molecule in a box, at the same cutoff. The PAW datasets are VASP's F_GW_new, Ge_GW, Ge_d, H_GW and Si, whose projectors are applied in real space on slabs. Of an element's two, the one with the d shell as valence is for its atoms in the bonds that the search named, those that leave, those bound to N, O or F before the step, and a gas's. Structures were converged on r²SCAN+rVV10's own forces, to 0.03 eV/Å unless a doubt says otherwise, by our optimiser, in which a learned potential only chooses the next point. Each energy is then a single point from a fresh start, with its total moment held at a whole number. Where a closed shell on a slab had orbitals that polarise easily, or a narrow gap, a start with opposed moments was tried too, and a triplet if that won, if the gap was narrow or, in r²SCAN+rVV10, if one atom had filled and empty levels close together. A molecule with a small gap was tried at other total moments. Other methods began from r²SCAN+rVV10's moments, and on a slab kept an open shell's total. The lowest state is given, and that search can miss a lower one. The values in HSE06-D3(BJ), rev-vdW-DF2 and RPBE are such single points on r²SCAN+rVV10's structures, and not those methods' own minima or saddles. RPBE has no dispersion term, so can put a state that dispersion binds, as it does a large adsorbed molecule, far too high. Short launches in RPBE start each run, seed its spins, and print the charges of r²SCAN+rVV10's orbitals, which they then hold still. Their energies and forces, of which VASP can warn, aren't used. HSE06's exact exchange is on VASP's coarser grid (PRECFOCK = Fast), which by an estimate puts about 1% of such cases off by 0.02 to 0.05 eV, or over 10% of a small value.", "search": "Paths were searched with the potential PET-MAD (PET-MAD-S 1.6, learned from r²SCAN without spin), with D3(BJ) added. From 1 choice of reacting atoms it relaxed 80 poses with the bonds half made, tried to climb from 2 of them to saddles, and drove the bonds from 26 other starts, and found 0 paths. The lowest paths, if any, were then tried in DFT. A lower path, or another reaction altogether, may exist. Any barrier between the gas and the path's start wasn't searched for in DFT. Beside those counts, a second search from 23 new starts, with another learned potential, offered DFT no further path. Paths that begin after some other reaction were refused. The lowest product was also sought by a second search, from new starts. Products with no other broken bond were also sought from every side of the bond. The searches for paths gave DFT none of this step. In a further try DFT led the etchant to the bond along 5 open lines, which PET-MAD had helped to choose. On a line, one of the etchant's atoms was held near points 0.2 Å apart while the rest relaxed roughly, and was then let go. Saddles were sought freely from the humps of any line that ended as asked. Of 5 starts, 3 gave the step's new bonds with no other change, and 2 took the etchant to another atom or bond. The path that is given came from that try.", "clusters": "A value “on a cluster” is the slab's in HSE06-D3(BJ), plus the named method's less HSE06-D3(BJ)'s on H16FGe5Si4, which is cut from each structure around the reacting atoms, with H on its 15 cut bonds. A gas is its own cluster. Those runs are PySCF's, all-electron and scalar-relativistic (X2C), with density fitting and no counterpoise correction. The functionals are in x2c-TZVPPall with added diffuse functions, and the VV10 and rVV10 terms are evaluated on densities that were converged without them. Whatever the cluster leaves out, such as most of a molecule's binding by dispersion, stays the hybrid's. As a test of the cut, the change from r²SCAN+rVV10 to HSE06-D3(BJ) in the reaction energy differs by 0.03 eV between cluster and slab, or 2% of that value. In six steps of deposition, ωB97M-V's values on a cluster lay a mean 0.07 eV (6%) from its values on the whole slab in our DFT code, mostly binding more, and 0.19 eV (25%) for one adsorption.", "zero_point_terms": "They are harmonic, from the vibrations of 9 atoms at and around the reacting bonds, with all the others held. DFT's are from central differences of 0.03 Å, which soften the turning of an X–H, so that a free H₂'s or HF's reads up to about 200i cm⁻¹. "}, "known_errors": ["For five abstractions of H from silanes and germane by H or Br atoms in the gas, whose measured activation energies are 0.03 to 0.22 eV, r²SCAN+rVV10 and HSE06-D3(BJ) gave no barrier, and CCSD(T) on r²SCAN+rVV10's paths was 67% too low, so all missed our mark. The highest step of one atom's removal didn't predict the measured activation energies of eight whole etches of Si and SiO₂, and missed our mark. Three of those, all by halogens or their atoms, had a stage for which no path to a stable product was found, and the other five were off by 0.8 eV on average (about 80%). These checks, and any counts of repeated searches, are from calculations in our DFT code, another code. The quickest 26 of 28 steps that were searched afresh in both codes had the same sort of outcome, though in one a search found only a part of the path. Their r²SCAN+rVV10 barriers and other energies differed by a mean 0.018 eV (under 2%), and by at most 0.05 eV but for two reaction energies (0.13 and 0.28 eV), whose searches probably found different products. The other 2 weren't compared.", "In a random 44 steps with a whole barrier, a harder search from another seed moved that by a mean 0.04 eV (3%), and lowered no highest saddle by over 0.05 eV, but in two it found only a barrier 0.3 or 0.5 eV (5 or 48%) higher. Of eight with a partial or stray path, it lowered one by 1.05 eV (75% of those barriers' mean). Of 11 with no barrier, it gave a saddle in one. ", "Energies are electronic ones, extrapolated to no smearing, with no zero-point, thermal or entropy terms and no spin–orbit coupling. They hold for this slab and coverage, and the slab's size wasn't varied for this case."], "doubts": ["Semilocal DFT spreads an unpaired electron too widely, which usually lowers a radical's barriers, and can remove them.", "The alloy is one random arrangement, with each layer half Ge and every dimer Si–Ge, whereas Ge gathers at a real face."], "reacting_bonds": {"mechanism_searched": "The radical binds to the reacting Ge atom, and the bond parts. An attack on the bond's other atom is another step.", "site_and_mechanism": "directly", "bonds_to_form": ["Ge54–H81"], "bonds_to_break": ["Ge54–Ge46"]}, "outcome": "No barrier was found along this path. DFT followed it to the reacted state. It starts 0.04 eV below the reactants apart, with the gas's nearest atom 2.6 Å from one of the surface's. The etchant was led in along one line, and was let go 1.9 Å from the atom at which it was aimed. From any point to a later one the energy rose by no more than 0.01 eV. A free etchant may well be drawn to another atom first.", "values": [{"quantity": "barrier from the path's start to its end", "definition": "No saddle was found, in r²SCAN+rVV10. The other methods didn't test that.", "eV": {"r²SCAN+rVV10": 0.0}}, {"quantity": "reaction energy", "definition": "The energy of the path's end less that of the reactants apart. It's negative where the step releases energy. The product is the minimum in which this path ends, and may not be the lowest.", "eV": {"r²SCAN+rVV10": -1.11, "HSE06-D3(BJ)": -0.97, "rev-vdW-DF2": -1.22, "RPBE": -0.96, "ωB97M-V on a cluster": -1.09}, "agreement": "The slab's 3 methods with dispersion agree on the sign, and span 0.25 eV, or 23% of r²SCAN+rVV10's value. RPBE, without dispersion, has the same sign as r²SCAN+rVV10.", "zero_point_term_to_add_eV": {"r²SCAN+rVV10": 0.19}}, {"quantity": "reaction energy to the lowest product found", "definition": "The same equation's energy, to the lowest product of a separate search over sites and conformers, which a learned potential proposed and DFT relaxed. No path to that product was calculated. This case's series take this value. Its route or site: directly. In it Ge46 is bonded to Si53, Ge38 and Ge33; Ge54 is bonded to H81, F78, Si43 and Si55; H81 is bonded to Ge54.", "eV": {"r²SCAN+rVV10": -1.25, "HSE06-D3(BJ)": -1.05, "rev-vdW-DF2": -1.36, "RPBE": -1.03}, "agreement": "The slab's 3 methods with dispersion agree on the sign, and span 0.31 eV, or 25% of r²SCAN+rVV10's value. RPBE, without dispersion, has the same sign as r²SCAN+rVV10."}], "states": {"about": "All of these are r²SCAN+rVV10's, unless a key names another method. An atom's number is its place in the cell, and a bonded neighbour is any atom within about 1.3 times the sum of the covalent radii, which at a saddle can be a mere contact. Energies count from the surface before the step, with any arriving gas far away. Stiff vibrations are the harmonic ones above 1300 cm⁻¹, of the atoms around the reacting bonds alone. An atom's moment is that within its Voronoi cell. A slab's gap and edges are those of the whole thin slab at its k-points, surface states and underside included, so they aren't the material's own. Those points omit Γ, so they can overstate even the slab's gap, and serve only to compare states. The dipole is the whole cell's, and is positive where its positive end is on top. Bader's charges are left out where their basins were doubtful, and on a slab with covalent bonds between like atoms, where their signs can mislead. Hirshfeld's are on another scale, and are usually several times smaller. ", "in_order": [{"state": "the surface before the step", "is": "a minimum", "lengths_Å": {"Ge54–Ge46": 2.43}, "bonded_neighbours_Å": {"Ge46": "Si53 2.37, Ge54 2.43, Ge33 2.45, Ge38 2.45", "Ge54": "F78 1.75, Si43 2.40, Si55 2.47, Ge46 2.43"}, "hirshfeld_charges_e": {"Ge46": -0.01, "Ge54": 0.2}, "gap_eV": {"r²SCAN+rVV10": 1.41, "HSE06-D3(BJ)": 1.83}, "band_edges_from_the_vacuum_eV": {"r²SCAN+rVV10": {"highest_filled": -7.05, "lowest_empty": -5.64}, "HSE06-D3(BJ)": {"highest_filled": -7.37, "lowest_empty": -5.54}}, "dipole_e_Å": -1.4}, {"state": "the arriving gas", "is": "an atom of H", "bonded_neighbours_Å": {"H81": "none"}, "hirshfeld_charges_e": {"H81": 0.0}, "moments_muB": {"molecule": 1.0, "H81": 1.0}}, {"state": "the path's start", "is": "no minimum, but the outer end of the line along which the etchant was led", "energy_eV": -0.04, "lengths_Å": {"Ge54–H81": 3.87, "Ge54–Ge46": 2.44}}, {"state": "the path's end", "is": "a minimum", "energy_eV": -1.11, "lengths_Å": {"Ge54–H81": 1.54, "Ge54–Ge46": 3.35}, "stiff_vibrations_per_cm": [2094], "bonded_neighbours_Å": {"Ge46": "Si53 2.37, Ge33 2.42, Ge38 2.42", "Ge54": "H81 1.54, F78 1.77, Si55 2.44, Si43 2.45", "H81": "Ge54 1.54"}, "hirshfeld_charges_e": {"Ge46": 0.02, "Ge54": 0.24, "H81": -0.04}, "moments_muB": {"cell": 1.0, "Ge46": 0.5}, "gap_eV": {"r²SCAN+rVV10": 0.57, "HSE06-D3(BJ)": 0.91}, "dipole_e_Å": -1.24}]}, "structures": {"about": "Positions in Å of the reacting groups and the atoms that hold them, with the vacuum along +z. The minima and saddles are r²SCAN+rVV10's. The slab is periodic in its plane, so two bonded atoms may be printed a cell apart.", "the path's start": "Ge33 2.73 5.49 12.60; Ge38 -0.01 8.32 12.41; Si43 4.11 9.76 13.84; Ge46 1.31 6.95 13.96; Si53 -0.53 6.03 15.17; Ge54 2.26 8.89 15.09; Si55 0.49 10.62 15.10; F78 2.72 8.51 16.73; H81 3.31 10.35 18.52", "the path's end": "Ge33 2.74 5.46 12.56; Ge38 0.02 8.34 12.40; Si43 4.03 9.75 13.93; Ge46 1.33 6.92 13.88; Si53 -0.47 6.04 15.15; Ge54 2.38 9.50 15.73; Si55 0.39 10.78 15.15; F78 2.03 7.86 16.31; H81 2.99 10.11 17.00"}, "run_times": ["search for the step's paths with the learned potential PET-MAD and D3(BJ), 2 runs (81 atoms): 1,694 to 2,952 s each on 16 vCPUs (AMD EPYC, Intel Xeon).", "starts for a second search with the learned potential PET-MAD and D3(BJ), 2 runs (81 atoms): 142 to 181 s each on 8 vCPUs (AMD EPYC, Intel Xeon).", "searches for saddles and their ends with a learned potential, and not DFT, 2 runs (81 atoms): 46 s each on one shared H100.", "search for the lowest product with the learned potential PET-MAD and D3(BJ) (81 atoms): 254 s on 16 vCPUs (AMD EPYC).", "single points of a molecule or a capped cluster in HSE06-D3(BJ), ωB97M-V, r²SCAN+rVV10, in a triple-zeta basis, in PySCF, 4 runs (25 to 29 atoms): 317 to 1,027 s each on 16 vCPUs (AMD EPYC, Intel Xeon).", "single points of a molecule or a capped cluster in HSE06-D3(BJ), ωB97M-V, r²SCAN+rVV10, in a triple-zeta basis, in PySCF (1 atoms): 7 s on 8 vCPUs (Intel Xeon).", "search for open lines to the bond with the learned potential PET-MAD and D3(BJ) (81 atoms): 268 s on 16 vCPUs (AMD EPYC).", "first guesses at the step's saddles with the learned potential PET-MAD and D3(BJ) (81 atoms): 177 s on 16 vCPUs (AMD EPYC).", "relaxations with a learned potential, and not DFT (81 atoms): 19 s on one shared H100.", "checks of the proposed structures with the learned potential PET-MAD and D3(BJ) (81 atoms): 17 s on 8 vCPUs (Intel Xeon).", "search for an intact product with the learned potential PET-MAD and D3(BJ) (81 atoms): 372 s on 16 vCPUs (AMD EPYC)."]}